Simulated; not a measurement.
{"formula": "Hf3V4P4", "space_group": "Immm", "property": "optical response and colour of a metal", "method": {"name": "r²SCAN", "program": "dft", "known_error": "In our tests on 21 metals, its reflectance near 633 nm missed the measured one by 4 percentage points in the median, but by 19 to 28 in copper, TiN and AuAl₂, and in an earlier test by 38 in VN."}, "notes": ["The spectrum is that of independent particles, without local fields or spin–orbit coupling. The free electrons' damping isn't calculated, but taken as 0.1 eV. The transitions between bands are smeared by 0.1 eV, and their lifetimes, which would smooth peaks and dips, are left out.", "A reflectance is a flat surface's at normal incidence, and the colour is that of its mirror reflection in daylight. They and ε are means over polarisations. The film is free-standing and has that mean ε, and the sunlight is AM1.5G. The sphere is far smaller than the wavelength, and a value for a range is a mean over photon energy.", "The lowest plasmon is taken as the first energy at which ε₁ rises through zero with an ε₂ under 2, or under 5 if that zero is sharp. The strongest peak of energy loss can lie far higher. Over 8 eV ε₁ often grazes zero, so the plasmon can be many eV wide, and another zero could have counted. Its energy hasn't been tested against measurement."], "values": {"unscreened_plasma_energy_of_free_electrons_eV": 2.47, "least_unscreened_plasma_energy_over_polarisations_eV": 2.26, "polarisation_of_plasmon_and_onset": "along b", "lowest_plasmon_eV": 20.55, "interband_onset_eV": null, "reflectance_percent": {"450 nm": 50, "550 nm": 54, "633 nm": 55, "650 nm": 55}, "permittivity_at_633_nm": {"ε1": 1.5, "ε2": 22}, "interband_ε2": {"0.5 eV": 62, "0.75 eV": 51, "1 eV": 40, "1.25 eV": 37, "1.5 eV": 30, "2 eV": 22, "3 eV": 15, "5 eV": 12}, "colour_CIELAB": {"L*": 78, "a*": -1, "b*": 4, "C*": 4}, "sunlight_absorbed_by_an_opaque_piece_percent": 43, "daylight_through_a_10_nm_film_percent": 21, "width_of_hyperbolic_range_eV": 0.0, "absorption_of_a_small_sphere_in_water_um2_per_um3": {"400 to 700 nm": 14, "700 to 1350 nm": 4.1}, "mean_interband_ε2_from_800_to_2500_nm": 43}, "structure": {"cell": {"a": 3.445, "b": 7.281, "c": 12.925}, "sites": [["Hf", "2a", 0, 0, 0], ["Hf", "4j", 0.5, 0, 0.3849], ["V", "8l", 0, 0.3024, 0.3231], ["P", "4h", 0, 0.2071, 0.5], ["P", "4i", 0, 0, 0.231]], "relaxed_in": "r²SCAN", "starting_structure": "a calculated one from the Alexandria database"}, "ground_state": {"method": "r²SCAN", "program": "dft", "energy_above_hull_meV_per_atom": 90, "magnetic_order": "none"}, "notes_on_the_results": {"notes": ["The free electrons' plasma energy is 2.47 eV (2.3 along a, 2.8 along b and 2.3 along c). The plasmon is given for light polarised along b, where the crystal conducts best. That polarisation's ε₁ first rises through zero at 0.32 eV, but with an ε₂ of 95 that is too damped to count as a plasmon. The lowest zero that is sharp, or has little loss, is the plasmon at 20.55 eV.", "For light polarised along b, the ε₂ of the transitions between bands is already over 1 at 0.3 eV, the lowest energy that is looked at, so no onset is given. A clear window, in which it stays under 1 just above the plasmon, is looked for only where the plasmon lies under 5 eV.", "At 633 nm, by axis, ε is 8.6 + 22i along a, −3.9 + 22i along b and −0.31 + 22i along c. Depending on the polarisation, it reflects 50% along a, 59% along b and 56% along c, a contrast of 8 points by the unrounded values.", "The absorption of a small sphere of it in water has no strong, clear peak between 0.5 and 5 eV, but rises to 38 μm² per μm³ by 5 eV. The sphere's plasmon needs ε₁ near −3.5 and a small ε₂.", "From 0.66 eV to 3.07 eV, ε₁ is negative for one polarisation and positive for another, and that is the widest of several such stretches. But to count as hyperbolic it has to be larger in size than ε₂ in both, and no such range is 0.05 eV wide. Within that stretch it comes nearest at 1.96 eV, where ε is 8.6 + 22i along a, −3.9 + 22i along b and −0.31 + 22i along c."]}, "run_times": {"this_property": ["r²SCAN single point with independent-particle optics (11 atoms, 400 k-points, 162 bands, k·p interpolation between the k-points): 5.8 min on 4 vCPUs (Intel Xeon)."]}}